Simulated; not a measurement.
{"formula": "K2Ac2Hf3O10", "space_group": "I4/mmm", "property": "spin–orbit splittings at the band edges", "method": {"name": "r²SCAN with spin–orbit coupling", "program": "dft", "known_error": "In our tests on 11 semiconductors with no atom heavier than tellurium, r²SCAN's split-off energies were typically 5% under the measured ones (in Carrier and Wei, arXiv:cond-mat/0403409), while its gaps are usually too narrow, and its spin splittings have had only one test against measurement (Sakano et al., arXiv:1205.3005)."}, "notes": ["The bands, and so the gap, were made self-consistent with spin–orbit coupling, with no atom moved.", "The crystal has an inversion, which with time reversal keeps every level twofold, so no band's spins are split.", "Coordinates of k are in the reciprocal axes of the conventional cell.", "The remaining notes are on the crystal's structure and ground state.", "The gap in r²SCAN is typically 20 to 30% too narrow, by our tests."], "values": {"r²SCAN_gap_without_the_coupling_eV": 4.3, "r²SCAN_gap_with_the_coupling_eV": 4.25, "valence_top_at": "near k = (0.11, 0, 0.01)", "conduction_bottom_at": "Γ", "valence_spin_splitting_meV": 0, "valence_spin_splitting_coefficient_α_eV_Å": 0, "conduction_spin_splitting_meV": 0, "conduction_spin_splitting_coefficient_α_eV_Å": 0}, "structure": {"cell": {"a": 4.082, "c": 31.276}, "sites": [["K", "4e", 0, 0, 0.2873], ["Ac", "4e", 0, 0, 0.4272], ["Hf", "2a", 0, 0, 0], ["Hf", "4e", 0, 0, 0.1416], ["O", "4c", 0, 0.5, 0], ["O", "4e", 0, 0, 0.0657], ["O", "4e", 0, 0, 0.2023], ["O", "8g", 0, 0.5, 0.1264]], "relaxed_in": "r²SCAN", "starting_structure": "a guess, made by putting other elements into another crystal's structure, and relaxing or resizing it with learned potentials"}, "ground_state": {"method": "r²SCAN", "program": "dft", "energy_above_hull_meV_per_atom": 0, "magnetic_order": "none"}, "notes_on_the_results": {"notes": ["Without the coupling, neither edge is a threefold level that lies clear of the other bands, so no split-off energy is given."]}, "run_times": {"this_property": ["r²SCAN+SOC single point with band energies (17 atoms, 49 k-points, with a search for the band edges over many further k-points): 3.9 min on 16 vCPUs (Intel Xeon)."]}}